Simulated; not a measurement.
{"formula": "K3Na3CoBr8", "space_group": "R-3m", "property": "electric field gradients and quadrupole couplings", "method": {"name": "r²SCAN+U+rVV10 (U = 2.3 eV on Co)", "program": "dft", "known_error": "In our tests on 74 crystals, none a known magnet or with a U, 83 quadrupole couplings lay typically 10% from the measured ones, but small ones can be far off, and in four salts with nearly degenerate d orbitals Fe's Mössbauer splittings were mostly 1.6 to 3 times too large."}, "notes": ["The gradients are for atoms at rest. Vzz is the tensor's principal value of largest size. A coupling is the size of eQVzz/h, for the isotope's tabulated quadrupole moment Q (Stone, IAEA, INDC(NDS)-0833, 2021). A site's number counts its element's sites in the structure's order.", "The gradients are those of the magnetic state, whose order, uneven filling of the orbitals or slight distortion can give a site a gradient or an asymmetry that the structure's symmetry forbids. Where it makes a site's atoms differ, the largest is given. An NQR line leaves out the hyperfine field of that order, which would split it.", "The remaining notes are on the crystal's structure and ground state.", "In our tests on five chlorides and bromides, the gap in r²SCAN with a U was up to 1.5 eV too narrow.", "r²SCAN+U+rVV10 can choose the wrong magnetic order, or give one to a crystal that really has none."], "caution": "The crystal's structure or ground state is in some doubt; see the notes after the results.", "values": {"sites": {"K": {"Vzz_1e21_V_per_m2": -1.52, "asymmetry": 0.41, "isotope": "39K", "quadrupole_coupling_size_MHz": 2.22, "highest_NQR_line_MHz": 1.14}, "Na": {"Vzz_1e21_V_per_m2": 0.35, "asymmetry": 0.41, "isotope": "23Na", "quadrupole_coupling_size_MHz": 0.868, "highest_NQR_line_MHz": 0.446}, "Co": {"Vzz_1e21_V_per_m2": 7.21, "asymmetry": 0.0, "isotope": "59Co", "quadrupole_coupling_size_MHz": 73.2, "highest_NQR_line_MHz": 15.7}, "Br1": {"Vzz_1e21_V_per_m2": 1.57, "asymmetry": 0.0, "Vzz_axis": "along c", "isotope": "79Br", "quadrupole_coupling_size_MHz": 11.7, "highest_NQR_line_MHz": 5.85}, "Br2": {"Vzz_1e21_V_per_m2": 12.3, "asymmetry": 0.2, "Vzz_axis": "towards a neighbouring Co", "isotope": "79Br", "quadrupole_coupling_size_MHz": 91.9, "highest_NQR_line_MHz": 46.2}}}, "structure": {"cell": {"a": 8.48, "c": 22.218}, "sites": [["K", "9d", 0.5, 0, 0.5], ["Na", "9e", 0.5, 0, 0], ["Co", "3a", 0, 0, 0], ["Br", "6c", 0, 0, 0.2595], ["Br", "18h", 0.1503, 0.8497, 0.0668]], "relaxed_in": "r²SCAN+U+rVV10 (U = 2.3 eV on Co)", "starting_structure": "a calculated one from the Alexandria database"}, "ground_state": {"method": "r²SCAN+U+rVV10", "program": "dft", "energy_above_hull_meV_per_atom": 34, "magnetic_order": "antiferromagnetic", "kind_of_order_is_decided_in_this_method": false}, "notes_on_the_results": {"notes": ["By Löwdin's projections, Br1's p orbital along the axis of Vzz holds 1.92 electrons, and the two across it 1.93 each on average; Br2's p orbital along the axis of Vzz holds 1.85 electrons, and the two across it 1.93 each on average. These counts move charge from anions to cations, so they compare only between sites with like neighbours, and to about 0.03 electron. In our tests an imbalance of under 0.2 electron followed the gradient poorly.", "The remaining notes are on the crystal's structure and ground state.", "The magnetic order is undecided, since the lowest states are too close to rank with confidence. The spins lie 8.5 Å or more apart and hardly couple, so they would be paramagnetic at all but the lowest temperatures.", "The electrons with a U may settle in several states, and this is the lowest that a search found in this cell."]}, "run_times": {"this_property": ["r²SCAN+U+rVV10 single point with electric field gradients (30 atoms, 54 k-points, spin-polarised): 2.7 min on 16 vCPUs (Intel Xeon).", "r²SCAN+U+rVV10 single point (30 atoms, 54 k-points, spin-polarised): 3.7 min on 16 vCPUs (Intel Xeon).", "Together these used 1.7 vCPU-hours."]}}